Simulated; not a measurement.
{"formula": "KScGe2O6", "space_group": "C2/c", "property": "spin–orbit splittings at the band edges", "method": {"name": "r²SCAN with spin–orbit coupling", "program": "dft", "known_error": "In our tests on 11 semiconductors with no atom heavier than tellurium, r²SCAN's split-off energies were typically 5% under the measured ones (in Carrier and Wei, arXiv:cond-mat/0403409), while its gaps are usually too narrow, and its spin splittings have had only one test against measurement (Sakano et al., arXiv:1205.3005)."}, "notes": ["The bands, and so the gap, were made self-consistent with spin–orbit coupling, with no atom moved.", "The crystal has an inversion, which with time reversal keeps every level twofold, so no band's spins are split.", "Coordinates of k are in the reciprocal axes of the conventional cell.", "The remaining notes are on the crystal's structure and ground state.", "The gap in r²SCAN is typically 20 to 30% too narrow, by our tests."], "structure": {"cell": {"a": 10.275, "b": 9.45, "c": 5.618, "beta": 104.86}, "sites": [["K", "4e", 0, 0.1889, 0.25], ["Sc", "4e", 0, 0.6013, 0.25], ["Ge", "8f", 0.2163, 0.09, 0.7959], ["O", "8f", 0.1087, 0.4309, 0.1236], ["O", "8f", 0.1464, 0.2559, 0.728], ["O", "8f", 0.1492, 0.0128, 0.0259]], "relaxed_in": "r²SCAN", "starting_structure": "a calculated one from the Open Quantum Materials Database"}, "values": {"r²SCAN_gap_without_the_coupling_eV": 4.46, "r²SCAN_gap_with_the_coupling_eV": 4.47, "valence_top_at": "zone-boundary point k = (1, 0, 0)", "conduction_bottom_at": "Γ", "valence_spin_splitting_meV": 0, "valence_spin_splitting_coefficient_α_eV_Å": 0, "conduction_spin_splitting_meV": 0, "conduction_spin_splitting_coefficient_α_eV_Å": 0}, "ground_state": {"method": "r²SCAN", "program": "dft", "energy_above_hull_meV_per_atom": 0, "magnetic_order": "none"}, "notes_on_the_results": {"notes": ["Without the coupling, neither edge is a threefold level that lies clear of the other bands, so no split-off energy is given."]}, "run_times": {"this_property": ["r²SCAN+SOC single point with band energies (20 atoms, 40 k-points, with a search for the band edges over many further k-points): 10 s on 16 vCPUs (AMD EPYC)."]}}